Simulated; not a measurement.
{"formula": "Ba3Al2As4", "space_group": "Pnma", "property": "relaxed structure and formation energy", "method": {"name": "r²SCAN+rVV10", "program": "dft", "known_error": "On compounds with a large volume per atom in our tests, it missed measured formation enthalpies by 0.06 eV per atom and volumes by 1.7% on average. Its competing phases and elements may have used any of our builds. Put on one zero, their energies agreed within 0.13 meV per atom in nine of ten, but about one magnetic run in fifty ended in another state."}, "notes": ["A learned potential took the relaxation's first steps, and DFT finished it. No distortion of lower symmetry was looked for, except any that an order of spins or orbitals brings, so the crystal may be unstable against one.", "The hull is built from a list of measured and predicted phases of these elements, in the same method. Most of those were relaxed by a learned potential and then loosely by DFT, which in a few left the potential's cell as it was.", "A label such as Ba1 counts that element's sites, in the structure's order.", "The formation energy is relative to bcc Ba, fcc Al and grey As.", "The gap in r²SCAN+rVV10 is typically 20 to 30% too narrow, by our tests."], "structure": {"cell": {"a": 7.441, "b": 11.796, "c": 11.88}, "sites": [["Ba", "4c", 0.0934, 0.25, 0.2384], ["Ba", "8d", 0.0807, 0.076, 0.8622], ["Al", "8d", 0.0593, 0.1256, 0.5374], ["As", "4c", 0.3148, 0.25, 0.4721], ["As", "4c", 0.4075, 0.25, 0.8258], ["As", "8d", 0.158, 0.559, 0.6136]], "relaxed_in": "r²SCAN+rVV10", "before_relaxation": {"source": "a calculated one from the Materials Project", "space_group": "Pnma", "cell": {"a": 7.526, "b": 11.905, "c": 11.96}, "sites": [["Ba", "4c", 0.0939, 0.25, 0.2366], ["Ba", "8d", 0.0806, 0.0776, 0.861], ["Al", "8d", 0.059, 0.1252, 0.5363], ["As", "4c", 0.3109, 0.25, 0.4723], ["As", "4c", 0.4097, 0.25, 0.8283], ["As", "8d", 0.1569, 0.558, 0.613]]}}, "values": {"formation_energy_eV_per_atom": -1.187, "energy_above_hull_meV_per_atom": 0, "cohesive_energy_eV_per_atom": 4.12, "band_gap_eV": 1.43, "gap_is_direct": true, "least_direct_gap_eV": 1.43, "density_g_per_cm3": 4.88, "volume_Å3_per_atom": 28.97, "magnetic_order": "none", "dimensions_of_bonding": 3, "is_polar": false, "nearest_neighbours_Å": {"Al–As": 2.46, "Ba–As": 3.21}, "neighbours": {"Ba1": "6 As at 3.23 to 3.42 Å [BaAs₆ octahedron, angles 81 to 96°]", "Ba2": "7 As (6 at 3.21 to 3.57 and 1 at 4.13 Å), 4 Al at 3.80 to 4.14 Å and 2 Ba at 3.92 and 4.11 Å [1 more As at 4.59 Å]", "Al": "4 As at 2.46 to 2.54 Å and 1 Al at 2.94 Å [AlAs₄ tetrahedron, angles 100 to 116°]", "As1": "2 Al at 2.52 Å (71° apart) and 6 Ba (4 at 3.23 to 3.46 and 2 at 4.13 Å)", "As2": "2 Al at 2.46 Å (73° apart) and 4 Ba (2 at 3.21 and 2 at 3.30 Å)", "As3": "2 Al at 2.47 and 2.54 Å (80° apart) and 5 Ba at 3.27 to 3.57 Å"}, "shortest_distances_of_other_pairs_Å": {"Ba–Ba": 3.73}, "lowest_mixture_of_other_formulas": [{"formula": "Ba3Al3As5", "space_group": "R-3c", "share_of_atoms": 0.611, "formation_energy_eV_per_atom": -1.09, "structure_is_from": "the Materials Project"}, {"formula": "Ba3AlAs3", "space_group": "Cmce", "share_of_atoms": 0.389, "formation_energy_eV_per_atom": -1.289, "structure_is_from": "the Materials Project"}], "energy_above_that_mixture_meV_per_atom": -20}, "measured": ["Measured on Ba3Al2As4 (orthorhombic): density 4.909 g/cm³ (200 K, from X-ray cell)."], "notes_on_the_results": {"notes": ["Through its 6 As, Ba1 shares faces with 4 Ba, edges with 4 Ba and 2 Al, and corners with 6 Ba (Ba–As–Ba 134 to 141°) and 8 Al. Through its 7 As, Ba2 shares faces with 3 Ba, edges with 4 Ba and 4 Al, and corners with 10 Ba and 6 Al. Through its 4 As, Al shares edges with 5 Ba and 2 Al, and corners with 10 Ba.", "An estimate puts this formula's other structure higher. It rests on a stored DFT result in the DFT code's r²SCAN, shifted by a fit to the scale of the DFT code's r²SCAN+rVV10. Only the shift depends on a structure that a learned potential relaxed. The nearest is in space group C2/c, and is estimated to lie about 10 meV per atom higher.", "The relaxed crystal is itself among the listed phases, one from the Materials Project, and the Materials Project or the COD lists a sample in its space group.", "No moments survive from a start with parallel spins.", "The band gap is direct, at Γ."]}, "run_times": {"relaxation_and_ground_state": ["The learned potential PET-MAD, first guess at the structure, which DFT may not use (36 atoms): 20 s on 4 vCPUs (AMD EPYC).", "r²SCAN+rVV10 single point, 2 runs (36 atoms): 22 s (54 k-points) and 23 s (12 k-points, spin-polarised) on 16 vCPUs (AMD EPYC).", "r²SCAN+rVV10 relaxation (36 atoms, 12 k-points, 5 steps): 18 s on 16 vCPUs (AMD EPYC).", "r²SCAN+rVV10 single point with band energies, 2 runs (36 atoms, 12 k-points): 15 s (bands at 4 k-points) and 41 s (bands at 46 k-points) on 16 vCPUs (AMD EPYC).", "Together these used 33 vCPU-minutes."]}}